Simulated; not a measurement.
{"formula": "SnGeF6", "space_group": "Fm-3m", "property": "lattice thermal conductivity", "of": {"temperature_K": 300}, "method": {"name": "harmonic phonons by finite displacements in r²SCAN", "program": "Our DFT code for the forces and phonopy 4.13 for the interpolation, with our own scripts for the force constants and sums", "known_error": "In our tests of r²SCAN, 11 of 136 crystals with a measured structure had an imaginary mode, and in 7 crystals whose lowest mode was at 20i to 73i cm⁻¹, VASP's lay within 9 cm⁻¹ of it."}, "notes": ["The values leave out spin–orbit coupling.", "The remaining notes are on the crystal's structure and ground state.", "The gap of a halide in r²SCAN is typically 25 to 35% too narrow, by our tests."], "structure": {"cell": {"a": 8.378}, "sites": [["Sn", "4a", 0, 0, 0], ["Ge", "4b", 0.5, 0.5, 0.5], ["F", "24e", 0.2845, 0, 0]], "relaxed_in": "r²SCAN", "starting_structure": "a calculated one, made by putting other elements into a structure from the Materials Project or the Crystallography Open Database and relaxing it with the learned potential PET-OMat"}, "values": {"conductivity_W_per_m_K": null}, "ground_state": {"method": "r²SCAN", "program": "our DFT code", "energy_above_hull_meV_per_atom": 51, "magnetic_order": "none"}, "notes_on_the_results": {"notes": ["No conductivity was calculated, since the Boltzmann equation needs every phonon to be real.", "There are imaginary modes at 8 of the 8 wavevectors that were calculated. The lowest calculated mode is 62i cm⁻¹ at X. It has 73% of its kinetic energy on F and 27% on Ge, and moves the atoms mostly along the wavevector. F moves furthest. So the crystal would distort at 0 K, unless zero-point motion prevents it. Heat can make such a structure stable, which harmonic phonons can't show.", "The remaining notes are on the crystal's structure and ground state.", "The crystal lies 51 meV per atom above another structure of this formula, one from Alexandria in space group C2/c."]}, "run_times": {"this_property": ["Our DFT code, r²SCAN single point, 12 runs: from 6 s (8 atoms, 4×4×4 k-mesh) to 17 s (16 atoms, 32 k-points) on 4 vCPUs (AMD EPYC), summing to 2.6 min.", "Our DFT code, r²SCAN single point, 20 runs (32 atoms, 16 k-points): 8 to 13 s each on 16 vCPUs (AMD EPYC), summing to 3.6 min.", "Our DFT code, r²SCAN DFPT permittivity and Born charges with their ground state (8 atoms, 4×4×4 k-mesh, further k-points of its own for the field's response): 12 s on 4 vCPUs (AMD EPYC).", "phonopy, phonon spectrum and thermal properties from given force constants (8 atoms): 3 s on 4 vCPUs (AMD EPYC).", "phonopy, phonon density of states from given force constants (8 atoms): 3 s on 4 vCPUs (AMD EPYC).", "Together these used 69 vCPU-minutes."]}}